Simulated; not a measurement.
{"material": "amorphous Al₅₅Zr₂₅Ba₂₀ oxynitride with 13% N", "family": "amorphous high-κ oxides", "design": {"base": "Al", "second": "Zr", "second_percent": 25, "third": "Ba", "third_percent": 20, "fourth": null, "fourth_percent": 0, "nitrogen": 13}, "nominal_atomic_percent": {"Al": 22.62, "Ba": 8.22, "N": 7.65, "O": 51.23, "Zr": 10.28}, "method": "One cell of this glass, which learned potentials quenched from the melt and DFT then relaxed. One cell's values scatter about the glass's. Springs kept the hot anions from pairing. So fast a quench leaves more disorder than a real glass has, and the composition may really crystallise or unmix. VASP then calculated the cells in r²SCAN+rVV10 at one k-point, without spin. A cell counts as relaxed if no force is over 0.15 eV/Å. A learned potential proposes how the ions follow a strain or a field, and directions in which it slides are pinned. That can leave one cell's modulus a fifth too high. The moduli are Voigt's averages, an upper bound. Neighbours are counted within 1.32 times the cation's usual distance to its three nearest anions, and their means are over the cations. The mean bond length averages each kind of bond's median. The formation energy is from the elements' crystals and molecules, whose runs had their own cutoff and k-meshes, with no correction. The electrons' responses are plain r²SCAN's. The spectrum is of independent electrons on a finer mesh, with the empty bands raised by HSE06's shift. Tauc's line is fitted where α is 30,000 to 200,000 per cm, and no gap is given where it ends well below the cells' lowest transitions. The index is at 633 nm, from ε∞ in a finite field, with that spectrum's dispersion.", "check_against_measurements": {"summary": "Against measurements on dense films and bulk glasses of oxides and oxynitrides, this method's mean error, and its root-mean-square error in a change, were: density 1% low and 5% (45 cases); Young's modulus 18% low and 21% (29 cases); index 1% high and 3% (34 cases); dielectric constant κ 3% low and 37% (76 cases); Tauc gap 13% low and 23% (31 cases, and 1 with no value). Over amorphous materials of all sorts, they were 1% high and 2% for 50 bond lengths, and 1% high and 13% for 53 coordination numbers. No formation energy or thermal conductivity was compared.", "properties": {"density": {"bar": "met", "least_change_taken_as_resolved": "12%"}, "Young's modulus": {"bar": "missed, with an error in a change of 21% (23% among films), against a bar of 11% and 64% for predicting no change", "least_change_taken_as_resolved": "26%"}, "refractive index": {"bar": "missed, with an error in a change of 4.1% among films, against a bar of 3.5% and 19% for predicting no change", "least_change_taken_as_resolved": "7%"}, "dielectric constant κ": {"bar": "missed, with an error in a change of 37% (45% among films), against a bar of 15% and 90% for predicting no change", "least_change_taken_as_resolved": "57%"}, "Tauc gap": {"bar": "missed, with an error in a change of 23%, against a bar of 9% and 39% for predicting no change", "least_change_taken_as_resolved": "26%"}, "mean bond length": {"bar": "missed, with an error in a change of 2.7% among films, against a bar of 2% and 22% for predicting no change", "least_change_taken_as_resolved": "4%"}, "mean coordination number": {"bar": "missed, with an error in a change of 13% (15% among films), against a bar of 10% and 69% for predicting no change", "least_change_taken_as_resolved": "17%"}}}, "atoms_in_the_cell": {"Al": 22, "Ba": 8, "N": 8, "O": 49, "Zr": 10}, "density_g_per_cm3": 4.273, "youngs_modulus_gpa": 99.267, "mean_coordination": 5.2, "mean_bond_length_angstrom": 2.188, "formation_energy_ev_per_atom": -3.04, "static_dielectric_constant": 12.635, "refractive_index": 1.9, "tauc_gap_ev": 4.353, "bulk_modulus_gpa": 85.662, "shear_modulus_gpa": 37.979, "electronic_dielectric_constant": 3.498, "hse06_gap_between_levels_at_gamma_ev": 4.364, "failures": [], "structure_from_the_learned_potential": {"cubic_cell_side_angstrom": 11.101, "positions_angstrom": {"Al": [[0.197, 5.949, 8.096], [2.786, 9.864, 2.607], [3.673, 6.82, 11.051], [3.286, 10.216, 5.944], [5.619, 2.418, 10.82], [5.94, 4.818, 8.655], [10.035, 8.061, 5.979], [2.128, 9.397, 10.445], [0.305, 10.967, 5.003], [3.138, 5.08, 7.062], [5.469, 7.847, 9.37], [8.225, 1.077, 11.033], [2.798, 3.724, 1.338], [1.261, 8.331, 4.052], [1.555, 1.88, 2.812], [7.341, 3.513, 5.715], [5.335, 8.33, 1.69], [4.398, 10.769, 8.919], [6.997, 0.155, 8.955], [2.587, 7.813, 8.051], [8.663, 0.705, 5.981], [9.842, 5.118, 5.418]], "Ba": [[10.21, 9.919, 8.778], [1.162, 1.779, 7.397], [6.064, 0.356, 3.129], [9.138, 2.718, 2.944], [4.623, 2.16, 6.682], [5.188, 4.41, 3.07], [7.73, 7.097, 3.721], [0.312, 6.768, 1.166]], "N": [[2.599, 3.391, 3.236], [5.507, 7.465, 0.081], [5.763, 9.55, 8.61], [2.887, 9.166, 4.293], [9.904, 5.038, 7.258], [1.192, 2.648, 1.117], [8.297, 8.316, 6.511], [4.079, 2.52, 0.705]], "O": [[3.38, 0.059, 7.577], [1.686, 6.642, 3.813], [10.126, 6.76, 4.816], [2.292, 0.402, 2.099], [0.051, 9.162, 5.072], [9.644, 3.989, 0.482], [4.315, 4.484, 8.124], [0.927, 10.648, 10.939], [3.427, 10.575, 10.344], [10.969, 4.117, 4.491], [5.076, 10.601, 5.593], [7.845, 10.525, 10.401], [4.35, 9.734, 1.923], [1.942, 0.257, 5.451], [3.67, 5.629, 5.432], [5.862, 7.849, 5.399], [10.439, 2.567, 9.044], [6.889, 1.768, 0.791], [6.965, 9.008, 2.006], [9.627, 0.96, 0.937], [4.941, 7.104, 2.941], [8.023, 1.685, 9.359], [8.266, 5.045, 9.309], [3.019, 5.366, 0.758], [8.186, 4.778, 4.894], [7.58, 0.004, 7.254], [3.762, 7.244, 9.252], [1.028, 9.163, 2.476], [2.44, 8.041, 0.385], [10.338, 0.262, 6.35], [8.644, 2.457, 6.342], [8.257, 0.411, 4.343], [1.525, 8.884, 8.907], [8.599, 7.974, 9.559], [0.438, 5.387, 9.774], [6.818, 3.909, 7.371], [6.142, 2.758, 4.751], [0.15, 0.851, 3.457], [9.834, 9.214, 0.983], [7.365, 4.495, 2.082], [1.926, 2.433, 9.685], [6.327, 6.584, 8.406], [10.591, 7.55, 7.629], [8.631, 6.759, 0.981], [1.877, 6.246, 7.528], [2.209, 3.775, 6.335], [5.443, 1.116, 9.371], [6.136, 4.043, 10.273], [3.409, 8.511, 6.698]], "Zr": [[2.612, 1.288, 0.039], [8.435, 6.792, 8.016], [6.413, 9.376, 6.598], [1.785, 4.683, 4.528], [8.794, 3.392, 8.252], [0.266, 3.502, 10.504], [10.996, 10.734, 1.537], [8.041, 8.605, 0.349], [4.06, 7.512, 4.729], [7.924, 4.995, 0.32]]}}, "structure_relaxed_by_dft": {"cubic_cell_side_angstrom": 11.08, "positions_angstrom": {"Al": [[0.211, 5.94, 8.078], [2.771, 9.835, 2.592], [3.664, 6.802, 11.026], [3.288, 10.206, 5.916], [5.608, 2.412, 10.817], [5.968, 4.812, 8.653], [10.024, 8.06, 5.958], [2.11, 9.379, 10.423], [0.302, 10.957, 4.992], [3.15, 5.057, 7.07], [5.46, 7.838, 9.339], [8.219, 1.08, 11.009], [2.791, 3.714, 1.349], [1.261, 8.309, 4.053], [1.539, 1.876, 2.824], [7.328, 3.511, 5.695], [5.317, 8.324, 1.681], [4.384, 10.753, 8.901], [6.972, 0.157, 8.939], [2.579, 7.803, 8.028], [8.641, 0.7, 5.967], [9.837, 5.107, 5.402]], "Ba": [[10.18, 9.92, 8.768], [1.171, 1.743, 7.412], [6.022, 0.374, 3.101], [9.097, 2.709, 2.936], [4.609, 2.161, 6.654], [5.166, 4.413, 3.064], [7.711, 7.08, 3.703], [0.286, 6.755, 1.149]], "N": [[2.604, 3.368, 3.255], [5.501, 7.456, 0.073], [5.766, 9.549, 8.596], [2.891, 9.157, 4.281], [9.899, 5.024, 7.247], [1.198, 2.65, 1.131], [8.289, 8.318, 6.499], [4.079, 2.504, 0.743]], "O": [[3.369, 0.058, 7.557], [1.737, 6.627, 3.854], [10.13, 6.749, 4.802], [2.245, 0.387, 2.093], [0.055, 9.159, 5.063], [9.625, 3.98, 0.468], [4.332, 4.474, 8.133], [0.912, 10.621, 10.917], [3.414, 10.549, 10.323], [10.952, 4.097, 4.477], [5.074, 10.606, 5.574], [7.836, 10.51, 10.378], [4.325, 9.728, 1.881], [1.947, 0.276, 5.416], [3.697, 5.578, 5.44], [5.845, 7.837, 5.381], [10.421, 2.543, 9.032], [6.886, 1.766, 0.801], [6.938, 9.007, 2.009], [9.63, 0.971, 0.918], [4.923, 7.105, 2.93], [7.994, 1.697, 9.344], [8.186, 5.021, 9.258], [3.009, 5.351, 0.761], [8.179, 4.777, 4.886], [7.559, 0.026, 7.24], [3.751, 7.243, 9.229], [1.022, 9.12, 2.472], [2.425, 8.016, 0.374], [10.314, 0.261, 6.342], [8.638, 2.454, 6.31], [8.219, 0.384, 4.337], [1.516, 8.874, 8.878], [8.604, 7.95, 9.551], [0.432, 5.384, 9.754], [6.805, 3.89, 7.346], [6.14, 2.749, 4.719], [0.125, 0.849, 3.453], [9.815, 9.185, 0.991], [7.351, 4.495, 2.086], [1.943, 2.425, 9.681], [6.318, 6.589, 8.372], [10.575, 7.535, 7.601], [8.597, 6.743, 0.983], [1.884, 6.234, 7.501], [2.202, 3.749, 6.362], [5.422, 1.119, 9.37], [6.115, 4.04, 10.283], [3.403, 8.499, 6.675]], "Zr": [[2.627, 1.279, 0.058], [8.43, 6.785, 7.992], [6.408, 9.366, 6.568], [1.796, 4.66, 4.549], [8.791, 3.373, 8.215], [0.278, 3.488, 10.489], [10.971, 10.709, 1.547], [8.015, 8.595, 0.351], [4.034, 7.481, 4.724], [7.899, 4.976, 0.312]]}}, "run_times": ["melt and quench on the learned potential PET-MAD-S 1.6 (with VASP's single points, to correct its pressure), 6 runs (95 to 104 atoms): 3,603 to 7,290 s each on 4 vCPUs (AMD EPYC, Intel Xeon).", "r²SCAN+rVV10 relaxation in VASP, 6 runs (95 to 104 atoms): 446 to 1,384 s each on 16 vCPUs (AMD EPYC, Intel Xeon).", "r²SCAN response to a field in VASP, 4 runs (97 to 104 atoms): 1,178 to 1,923 s each on 16 vCPUs (AMD EPYC).", "r²SCAN+rVV10 force constants in VASP, 4 runs (97 to 104 atoms): 501 to 4,956 s each on 16 vCPUs (AMD EPYC).", "r²SCAN+rVV10 elastic constants in VASP, 6 runs (95 to 104 atoms): 721 to 1,207 s each on 16 vCPUs (AMD EPYC, Intel Xeon).", "HSE06 levels in VASP, 4 runs (97 to 104 atoms): 248 to 424 s each on 16 vCPUs (AMD EPYC).", "r²SCAN optical spectrum in VASP, 4 runs (97 to 104 atoms): 811 to 1,325 s each on 16 vCPUs (AMD EPYC)."]}